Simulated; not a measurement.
{"molecule": "AlCpMe2", "what": "The cross section and rate for the ionisation of (cyclopentadienyl)dimethylaluminium by electrons, with its polarisability, in the gas", "formula": "C7H11Al", "ligands": {"Cp": "cyclopentadienyl", "Me": "methyl"}, "about": "Each species is calculated as one molecule in vacuum, in its lowest form found. Molecules are chosen to fill series, and some have never been made.", "series": ["The ions of MCpMe2, in the gas", "The ions of AlMe2X, in the gas", "The ions of AlCpX2, in the gas", "The ions of AlCpMeₙ, in the gas"], "method": {"structure": "The lowest form found of the neutral, a singlet, from starts that the learned potential OrbMol-v2 proposed. It was relaxed in ωB97X-D3(BJ), in PySCF.", "cross_section": "The binary-encounter-Bethe (BEB) model of Kim and Rudd (Phys. Rev. A 50, 3954), a formula with no fitted constant, on the binding and kinetic energies of Hartree–Fock orbitals from PySCF 2.15.1. Those are in def2-TZVP. The level with the largest share (98%) of the orbital that ωB97X-D3(BJ)'s ion lacks is moved to ωB97M-V's vertical ionisation energy, as is any that lies above that, and the others keep Hartree–Fock's energies, which are often too deep. The rates depend strongly on those levels, so they're rougher than the peak. It's the total over all the ions that a collision gives, but leaves out excitation followed by autoionisation. Orbitals of like energies are listed together. Atoms beyond Ne have that basis uncontracted, and SBKJC core potentials, after Huo and Kim (Chem. Phys. Lett. 319, 576). Ionisation from those cores is left out.", "on_G₀W₀'s_levels": "The same sum, on ωB97X-D3(BJ)'s orbitals in that basis, with their binding energies from PySCF's G₀W₀ (density-fitted, by analytic continuation), and with no level moved. Each estimates a band of the photoelectron spectrum, without spin–orbit coupling, though beyond about 20 eV a real band often breaks up into satellites. Levels that DFT puts deeper than 40 eV only keep DFT's energies, and are marked so. A level's make-up is Löwdin's, in the free atoms' orbitals.", "dipole_and_polarisability": "ωB97M-V without its VV10 term, in PySCF, with all electrons in x2c-TZVPPall and diffuse functions. The polarisability is the electronic part alone, from the dipole in small static fields."}, "checks_against_measurements": ["On 13 measured peak cross sections of main-group molecules (etchants, CO2 and halides of Si, Ga, Ge and Sn), BEB on Hartree–Fock's levels is off by a mean of 1.54 Å² (20.6%), and it misses the limits that were set beforehand (20% in values, 50% in their differences, and 85% of those with the right sign). Its mean signed error is -9.8%, and its largest is 3.71 Å². Its differences between related molecules are 38% off, and 10 of the 11 that are clearly not zero have the right sign. On those 13, BEB on G₀W₀'s levels is off by 22.7%, and misses the limits too. On 7 more (alcohols, oxides of nitrogen and C2H2), which are too few to judge, the two are off by 12.5% and 20.6%, or 16.1% and 19.5% with a rough value for SiMe4.", "The rates, and the cross sections away from the peak, aren't checked.", "On 240 measured photoelectron bands up to 20 eV, of 50 small closed-shell molecules with no metal (matched in order), G₀W₀ is off by a mean of 0.24 eV (1.6%) and at most 1.0 eV, which passes the limit of 3% that was set beforehand. On 58 measured first bands of closed shells, many with heavy atoms, G₀W₀ is off by a mean of 0.15 eV (1.3%) and at most 0.5 eV, which passes the limit of 3% that was set beforehand. Radicals' aren't checked.", "On 16 measured polarisabilities (of hydrides, halides, three metallocenes and OsO4), ωB97M-V is off by a mean of 0.31 Å³ (3.6%), which passes the limit of 6% that was set beforehand, as do its trends. It had no case like this one, so this counts as unchecked."], "vertical_ionisation_energy_eV": {"ωB97M-V": 8.18, "PBE0-D3(BJ)": 7.91, "r²SCAN-D4": 7.77, "B2GP-PLYP-D3(BJ)": 8.13, "CCSD(T)": 8.25}, "Hartree–Fock_orbitals_[binding_eV,kinetic_eV,electrons]": [[8.5, 31.8, 2, "moved to the ionisation energy"], [9.5, 27.2, 2], [10.7, 26.1, 2], [11.9, 24.3, 2], [14.0, 24.9, 6], [14.3, 23.8, 2], [14.6, 36.4, 4], [15.3, 34.1, 4], [16.2, 21.2, 2], [19.6, 25.8, 2], [20.4, 35.7, 4], [24.3, 31.8, 4], [26.5, 40.9, 4], [32.5, 36.8, 2], [305.4, 435.9, 14]], "BEB_cross_section_Å²": {"10 eV": 0.476, "12 eV": 1.4, "15 eV": 3.3, "20 eV": 7.65, "30 eV": 13.9, "50 eV": 18.8, "70 eV": 19.7, "100 eV": 19.0, "200 eV": 14.8, "500 eV": 8.54, "1000 eV": 5.15}, "its_peak": {"eV": 70, "Å²": 19.7}, "BEB_rate_coefficient_for_Maxwellian_electrons_m³_per_s": {"kT = 2 eV": {"value": 7.5e-16, "with_the_methods'_highest_and_lowest_ionisation_energies": [7.3e-16, 8.7e-16]}, "kT = 3 eV": {"value": 5e-15, "with_the_methods'_highest_and_lowest_ionisation_energies": [5e-15, 5.5e-15]}, "kT = 5 eV": {"value": 2.9e-14, "with_the_methods'_highest_and_lowest_ionisation_energies": [2.9e-14, 3.1e-14]}, "kT = 10 eV": {"value": 1.4e-13, "with_the_methods'_highest_and_lowest_ionisation_energies": [1.4e-13, 1.5e-13]}}, "on_G₀W₀'s_levels": {"G₀W₀_levels_[binding_eV,kinetic_eV,electrons,make-up]": [[8.3, 33.5, 2, "91% C 2p"], [9.4, 29.0, 2, "90% C 2p"], [10.2, 27.3, 2, "80% C 2p"], [11.2, 24.8, 2, "74% C 2p"], [13.2, 25.6, 6, "59% C 2p, 37% H 1s"], [13.4, 36.5, 4, "77% C 2p"], [13.6, 24.2, 2, "60% C 2p, 35% H 1s"], [14.0, 35.0, 4, "70% C 2p, 27% H 1s"], [14.7, 22.0, 2, "82% C 2p"], [17.8, 26.2, 2, "57% C 2p, 29% H 1s"], [18.2, 36.5, 4, "48% C 2p, 25% C 2s"], [21.4, 32.6, 4, "52% C 2s, 38% H 1s"], [22.8, 41.6, 4, "55% C 2s, 30% C 2p"], [27.5, 37.2, 2, "60% C 2s, 25% C 2p"], [279.4, 435.4, 14, "99% C 1s", "DFT's"]], "BEB_cross_section_Å²": {"10 eV": 0.429, "12 eV": 1.5, "15 eV": 3.98, "20 eV": 8.97, "30 eV": 15.9, "50 eV": 21.1, "70 eV": 21.9, "100 eV": 21.0, "200 eV": 16.2, "500 eV": 9.31, "1000 eV": 5.59}, "its_peak": {"eV": 68, "Å²": 21.9}, "BEB_rate_coefficient_for_Maxwellian_electrons_m³_per_s": {"kT = 2 eV": 8e-16, "kT = 3 eV": 5.7e-15, "kT = 5 eV": 3.4e-14, "kT = 10 eV": 1.6e-13}, "agreement": "Its first level, at 8.34 eV, is 2% above ωB97M-V's vertical ionisation energy. Its peak is 11% above that on Hartree–Fock's levels, and its rate at kT = 3 eV is 13% above theirs."}, "in_ωB97M-V": {"dipole_moment_D": 1.04, "mean_polarisability_Å³": 15.3}, "atoms_in_ωB97X-D3(BJ)_Å": "Al 0.000 0.000 0.000; C -0.631 -2.157 0.637; C -1.546 -1.620 -0.319; C -0.842 -1.430 -1.537; C 0.518 -1.767 -1.312; C 0.634 -2.250 0.027; H -0.858 -2.387 1.678; H -2.607 -1.429 -0.157; H -1.251 -1.001 -2.450; H 1.322 -1.710 -2.047; H 1.558 -2.563 0.513; C 0.871 0.500 1.687; H 1.785 1.083 1.468; H 1.152 -0.332 2.351; H 0.211 1.180 2.256; C -0.434 1.590 -1.078; H -1.516 1.657 -1.287; H -0.135 2.526 -0.578; H 0.070 1.565 -2.061", "run_times": ["ωB97X-D3(BJ) relaxations of a neutral species, with its vibrations, and its single points in four functionals and with spin–orbit coupling, and its ions at that structure, its Hartree–Fock orbitals and its dipole in small fields, in PySCF (19 atoms): 731 s on 8 vCPUs (AMD EPYC).", "ωB97X-D3(BJ) single points of a neutral and its cation, with the neutral's Hartree–Fock orbitals and G0W0 levels, in PySCF (19 atoms): 88 s on 8 vCPUs (Intel Xeon)."]}